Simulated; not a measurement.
{"formula": "Ta9NbSeS3", "space_group": "P4mm", "property": "electric field gradients and quadrupole couplings", "method": {"name": "r²SCAN+rVV10", "program": "dft", "known_error": "In our tests on 74 crystals, 83 quadrupole couplings of various elements lay typically 10% from the measured ones, and within 25% four times in five, though small ones can be far off."}, "notes": ["Spin–orbit coupling is left out, which can move the gradients at and beside Ta. In our tests it moved some heavy elements' by next to nothing, and Bi's in Bi₂Se₃ by over half."], "caution": "Some of these results are doubtful; see the notes after them.", "structure": {"cell": {"a": 3.312, "c": 22.214}, "sites": [["Ta", "1a", 0, 0, 0], ["Ta", "1a", 0, 0, 0.1451], ["Ta", "1a", 0, 0, 0.4105], ["Ta", "1a", 0, 0, 0.5612], ["Ta", "1a", 0, 0, 0.7085], ["Ta", "1b", 0.5, 0.5, 0.0722], ["Ta", "1b", 0.5, 0.5, 0.4886], ["Ta", "1b", 0.5, 0.5, 0.6338], ["Ta", "1b", 0.5, 0.5, 0.9232], ["Nb", "1b", 0.5, 0.5, 0.2246], ["Se", "1b", 0.5, 0.5, 0.764], ["S", "1a", 0, 0, 0.2659], ["S", "1a", 0, 0, 0.8793], ["S", "1b", 0.5, 0.5, 0.3673]], "relaxed_in": "r²SCAN+rVV10", "starting_structure": "a calculated one, made by putting other elements into a structure from the Materials Project or the Crystallography Open Database and relaxing it with the learned potential PET-OMat"}, "values": {"sites": null}, "ground_state": {"method": "r²SCAN+rVV10", "program": "dft", "energy_above_hull_meV_per_atom": 29, "magnetic_order": "none"}, "notes_on_the_results": {"notes": ["The gradients are for atoms at rest. Vzz is the tensor's principal value of largest size, in 10²¹ V/m², and η its asymmetry. C_Q is the size of eQVzz/h, for ⁹³Nb, which has spin 9/2 and Q = −320 mb (Stone, IAEA, INDC(NDS)-0833, 2021). A site's number counts its element's sites in the structure's order. None is given as a value, since a gradient at Nb didn't settle.", "The gradient at Nb didn't settle, since its Vzz of about −0.42 changes by 0.19 on a coarser mesh of k-points.", "Vzz at other sites: Ta1 +11.0, Ta2 +7.43, Ta3 +0.28, Ta4 +11.8, Ta5 +1.84, Ta6 +14.8, Ta7 +8.71, Ta8 +16.4, Ta9 +3.39, Se +7.95, S1 +2.02, S2 +0.96, S3 +2.02. Vzz at Ta3 is unsure, since it changes much with the k-points.", "At another element's site that isn't called unsure, a coarser mesh of k-points may change the gradient by up to a quarter, or by 0.04 × 10²¹ V/m² where it is small."]}, "run_times": {"this_property": ["r²SCAN+rVV10 single point with electric field gradients, 2 runs (14 atoms): 22 s (484 k-points) and 30 s (784 k-points) on 16 vCPUs (AMD EPYC)."]}}